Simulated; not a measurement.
{"formula": "SnO", "space_group": "P4/nmm", "property": "point defect", "of": {"defect": "interstitial O"}, "method": {"name": "r²SCAN+rVV10 supercell at one k-point, searched from several starting structures in PBEsol, corrected for its size, and set against HSE06's band edges, with the energies of the states that are stable or nearly so from a larger supercell of 100 atoms", "program": "VASP 6.6.1, with our DFT code for the band edges and the permittivity, and pydefect 0.10.1 for the correction", "known_error": "This sort of defect wasn't checked systematically, but donors' levels deeper than 0.1 eV were 0.4 eV from measured ones on average, and anion vacancies' 0.6 eV; formation energies were 0.5 eV off for Schottky and Frenkel pairs, nearly all in halides, and a like calculation of neutral oxygen vacancies was 0.8 eV off; those tests had no larger supercell and no host whose gap r²SCAN closes."}, "notes": ["Charges from 0 to −2 were calculated, in a supercell of 48 atoms whose images lie 9.7 Å apart. There, at one mean-value k-point, away from Γ, VASP relaxed nine defect structures with PBEsol, and then, with r²SCAN+rVV10, the best at each charge that the defect held. A relaxation stops, often at its first step in the second functional, once it is predicted to gain under 4 meV more in the first or 8 meV in the second, and that gain is counted. One that runs out of steps may have up to 50 meV left. The size correction (after Kumagai and Oba) uses a static permittivity of 12 to 22 by axis, from our DFT code's perturbation theory with r²SCAN. That functional gives this crystal next to no gap, so the permittivity is a rough one, from a coarse k-mesh that avoids the points of high symmetry.", "O₂ is taken as no richer than at 1000 K and 1 bar, and all else is at 0 K.", "The values leave out spin–orbit coupling."], "caution": "Some of these results are doubtful; see the notes after them.", "values": {"host_band_gap_eV": 0.27, "stable_charges": [0], "further_charges_may_be_stable": true, "transition_levels": [], "formation_energy_with_fermi_level_at_valence_band_top_eV": {"0": 1.17, "-1": 2.34}, "formation_energy_with_fermi_level_in_mid_gap_eV": 1.17, "growth_for_these_energies": {"favours_the_defect": "most", "chemical_potentials_from_elements_at_0_K_eV": {"O": -2.93}, "in_equilibrium_with": ["the phases into which the crystal would decompose, in its place", "solid SnO₂ from the Materials Project"]}}, "structure": {"origin_choice": 2, "cell": {"a": 3.794, "c": 4.767}, "sites": [["Sn", "2c", 0.25, 0.25, 0.2403], ["O", "2a", 0.75, 0.25, 0]], "relaxed_in": "r²SCAN+rVV10", "starting_structure": "a measured one from the Crystallography Open Database"}, "ground_state": {"method": "r²SCAN+rVV10", "program": "our DFT code", "energy_above_hull_meV_per_atom": 39, "magnetic_order": "none"}, "notes_on_the_results": {"notes": ["Aligned by the mean electrostatic potential, HSE06's valence-band top lies 0.16 eV below r²SCAN+rVV10's, and its conduction-band bottom 0.09 eV above r²SCAN+rVV10's, whose gap is 0.02 eV with the supercell's settings. Since its bands meet or nearly do, r²SCAN+rVV10's edges needn't be the same states as HSE06's, so whatever rests on them is rough. Unless it is said below, a deep level stays put while those edges move, so its depth changes by that edge's shift.", "With r²SCAN+rVV10, VASP also relaxed the states that are stable or nearly so in a larger supercell, of 100 atoms whose images lie 12.3 Å apart, and corrected them likewise. That changed their energies by +0.06 eV at 0. The results include those changes, while the structures and any other state's energy are the first cell's. Counting from the valence-band top, the first cell alone gave no level in the gap.", "The defect is neutral at every Fermi level, with no level in the gap.", "At a charge of 0, it has 1 Sn at 1.92 Å.", "These energies put the crystal 39 meV per atom above its competing phases of other formulas, so it is taken as level with them, which narrows the chemical potentials' range or fixes them. From its element at 0 K, whatever else that would form, it costs 2.93 eV less.", "No run was made at a positive charge, since the search stops where PBEsol shows no level of the defect's own for more holes, so such a state isn't ruled out.", "With the Fermi level at the valence-band top, the formation energy is 2.91 eV at a charge of −2. By these runs that charge is never stable, and in a larger cell the defect may not keep it.", "At a charge of −1, where it isn't stable, the last carriers may be the band's own, which only so small a cell holds near the defect. Only the nearest neighbours are listed, so longer bonds may be left out.", "The remaining notes are on the crystal's structure and ground state.", "Only estimates put some other structures of this formula higher, so one may still be lower. They rest partly on a stored DFT result in our DFT code's r²SCAN+rVV10, and partly on structures that a learned potential relaxed, and DFT didn't.", "The ground state's bands, in r²SCAN+rVV10, touch or overlap only slightly, and that functional can close a real gap."]}, "run_times": {"this_property": ["Our DFT code, r²SCAN single point, 2 runs (4 atoms): 3 s (150 k-points) and 3 s (588 k-points) on 4 vCPUs (AMD EPYC).", "Our DFT code, r²SCAN single point with band energies, 3 runs (4 atoms): from 3 s (320 k-points, bands at 12 k-points) to 4 s (320 k-points, bands at 175 k-points) on 4 vCPUs (AMD EPYC), summing to 10 s.", "Our DFT code, r²SCAN single point with band energies (4 atoms, 320 k-points, bands at 899 k-points): 4 s on 16 vCPUs (AMD EPYC).", "Our DFT code, HSE06 single point with band energies (4 atoms, 216 k-points, bands at 1 k-point): 10 s on 16 vCPUs (AMD EPYC).", "Our DFT code, r²SCAN DFPT permittivity and Born charges with their ground state (4 atoms, 108 k-points): 29 s on 4 vCPUs (AMD EPYC).", "Our DFT code, r²SCAN DFPT Γ-point phonons with their ground state (4 atoms, 108 k-points): 23 s on 4 vCPUs (AMD EPYC).", "pydefect, finite-size charge corrections, 6 runs: 2 to 3 s each on 4 vCPUs (AMD EPYC), summing to 13 s.", "Its runs, timed or not, include those on the perfect crystal, and any on an element, but not those behind its hull of competing phases."]}}